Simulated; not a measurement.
{"formula": "Pd4Zn3In", "space_group": "R-3m", "property": "relaxed structure and formation energy", "method": {"name": "r²SCAN", "program": "dft", "known_error": "On alloys and other crystals with few anions or none in our tests, it missed measured formation enthalpies by 0.05 eV per atom and volumes by 1.5% on average. Its competing phases and elements may have used any of our builds. Put on one zero, their energies agreed within 0.13 meV per atom in nine of ten, but about one magnetic run in fifty ended in another state."}, "notes": ["A learned potential took the relaxation's first steps, and DFT finished it. No distortion of lower symmetry was looked for, except any that an order of spins or orbitals brings, so the crystal may be unstable against one.", "The hull is built from a list of measured and predicted phases of these elements, in the same method. Most of those were relaxed by a learned potential and then loosely by DFT, which in a few left the potential's cell as it was.", "In our tests the cohesive energies of 22 transition metals missed by 0.4 eV per atom on average, and a compound carries its elements' errors in proportion.", "The states at the Fermi level are averaged over about 0.1 eV.", "A label such as Pd1 counts that element's sites, in the structure's order.", "The formation energy is relative to fcc Pd (ferromagnetic in r²SCAN, unlike the real metal; the moments lower that metal by about 10 meV per Pd atom), hcp Zn and tetragonal In.", "Our list of phases has no other structure of this formula, so none was compared."], "caution": "Some of these results are doubtful; see the notes after them.", "values": {"formation_energy_eV_per_atom": -0.559, "energy_above_hull_meV_per_atom": 32, "cohesive_energy_eV_per_atom": 3.46, "band_gap_eV": 0.0, "states_at_fermi_level_per_eV_per_atom": 0.39, "unenhanced_sommerfeld_coefficient_mJ_per_K2_per_mol_of_atoms": 0.93, "density_g_per_cm3": 10.28, "volume_Å3_per_atom": 14.87, "magnetic_order": "none", "dimensions_of_bonding": 3, "is_polar": false, "nearest_neighbours_Å": {"Pd–Zn": 2.58, "Pd–In": 2.72}, "neighbours": {"Pd1": "5 Zn (1 at 2.58, 3 at 2.65 and 1 at 2.88 Å), 3 In at 2.72 Å and 3 Pd at 3.06 Å", "Pd2": "7 Zn (1 at 2.61, 3 at 2.66 and 3 at 2.68 Å), 1 In at 2.76 Å and 6 Pd (3 at 3.04 and 3 at 3.06 Å)", "Zn1": "8 Pd (2 at 2.58 and 6 at 2.66 Å) and 6 Zn at 3.08 Å", "Zn2": "8 Pd at 2.61 to 2.88 Å, 3 Zn at 3.08 Å and 3 In at 3.12 Å", "In": "8 Pd (6 at 2.72 and 2 at 2.76 Å) and 6 Zn at 3.12 Å"}, "lowest_mixture_of_other_formulas": [{"formula": "PdZn", "space_group": "P4/mmm", "share_of_atoms": 0.75, "formation_energy_eV_per_atom": -0.596, "structure_is_from": "the Materials Project"}, {"formula": "Pd13In9", "space_group": "P-3m1", "share_of_atoms": 0.131, "formation_energy_eV_per_atom": -0.588, "structure_is_by_analogy": true}, {"formula": "Pd2In3", "space_group": "P-3m1", "share_of_atoms": 0.119, "formation_energy_eV_per_atom": -0.556, "structure_is_from": "the Materials Project"}], "energy_above_that_mixture_meV_per_atom": 32}, "structure": {"cell": {"a": 4.361, "c": 21.67}, "sites": [["Pd", "6c", 0, 0, 0.1191], ["Pd", "6c", 0, 0, 0.3725], ["Zn", "3a", 0, 0, 0], ["Zn", "6c", 0, 0, 0.2518], ["In", "3b", 0, 0, 0.5]], "relaxed_in": "r²SCAN", "before_relaxation": {"source": "a calculated one from the Alexandria database", "space_group": "R-3m", "cell": {"a": 4.415, "c": 21.89}, "sites": [["Pd", "6c", 0, 0, 0.1192], ["Pd", "6c", 0, 0, 0.3727], ["Zn", "3a", 0, 0, 0], ["Zn", "6c", 0, 0, 0.2517], ["In", "3b", 0, 0, 0.5]]}}, "notes_on_the_results": {"notes": ["In a separate calculation of its elastic constants at 0 K, a strain lowered the structure's energy, so it came out mechanically unstable. These values are for it undistorted.", "No lower state came from starting with parallel spins."]}, "run_times": {"relaxation_and_ground_state": ["The learned potential PET-MAD, first guess at the structure, which DFT may not use (8 atoms): 11 s on 4 vCPUs (AMD EPYC).", "r²SCAN single point, 5 runs (8 atoms): from 9 s (256 k-points, light settings) to 16 s (864 k-points) on 4 vCPUs (AMD EPYC), summing to 67 s.", "r²SCAN relaxation, 2 runs (8 atoms, 5 steps): 7 s (392 k-points) and 15 s (864 k-points) on 16 vCPUs (AMD EPYC).", "r²SCAN single point with band energies (8 atoms, 392 k-points, bands at 180 k-points): 24 s on 4 vCPUs (AMD EPYC).", "Together these used 13 vCPU-minutes."]}}